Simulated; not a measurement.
{"material": "amorphous Ta₀.₆Y₀.₄O₂.₁ on monolayer MoTe₂", "family": "amorphous insulators on monolayer channels", "design": {"channel": "MoTe2", "host": "Ta", "guest": "Y", "share": 0.4, "nitrogen": 0}, "what": "one cell of amorphous Ta₀.₆Y₀.₄O₂.₁", "formula": "Ta19Y13O67", "method": "Quenched from the melt with the learned potential PET-MAD, which also gave the vibrations, and relaxed with its cell in r²SCAN (our DFT code). The gap with vibrations is from one snapshot, so its difference from the gap at rest is noisy. A gap is at Γ. It passes over one filled level for every 20 anions, and up to as many empty ones that are spread over fewer than ten atoms. The optical permittivity is from r²SCAN in VASP.", "check_against_measurements": {"summary": "This method failed its check, against 20 barriers for holes by photoemission on MoS₂ and WS₂ of one or more layers. A change of insulator was 1.31 eV off (root mean square), where 0.5 was allowed and predicting no change gives 1.28. The values were 1.0 eV off, and the worst, one each of TiO₂ and ZnO, 2.5 eV. Three changes of channel on silica were 0.95 eV off, against 0.57. Six conduction edges by internal photoemission were from 0.4 eV too low to 1.4 eV too high. These figures are from before hydrogen was tethered to the anions in the melt. The channel's gap, which the barrier for electrons subtracts, is unchecked, as are the density, the permittivity and the bonds.", "properties": {}}, "caveats": ["By our own rule, a cell is partly crystallised if its cations' strongest Bragg peak is over half a perfect crystal's. Glassy ones have 0.15 to 0.4 of it, and some lie between.", "The hybrid's gaps of these glasses can miss those of real films by about 2 eV either way. Silica's is 9.9 eV against a measured 8.9 (Afanas'ev and Stesmans, 2000)."], "quench_ps": 14.4, "partly_crystallised": false, "density_g_cm3": 6.933, "optical_permittivity_zz": 4.11, "gap_ev": {"r2scan": 3.896, "hse06": 4.979, "dielectric_dependent_pbe0": 5.685, "dielectric_dependent_pbe0_with_vibrations": 5.433}, "cations": {"Ta": {"anions_around": 5.789, "median_bond_angstrom": 1.969}, "Y": {"anions_around": 7.231, "median_bond_angstrom": 2.322}}, "largest_force_left_ev_angstrom": 0.027, "structure_from_learned_potential": {"lattice_angstrom": [[11.156, 0.0, 0.0], [0.0, 11.156, 0.0], [0.0, 0.0, 11.156]], "sites_fractional": [["O", 0.3353, 0.6914, 0.8505], ["Ta", 0.4534, 0.9106, 0.1801], ["Ta", 0.9923, 0.342, 0.8532], ["Ta", 0.0498, 0.2891, 0.2009], ["O", 0.6427, 0.2731, 0.9692], ["O", 0.0727, 0.1438, 0.5903], ["O", 0.6677, 0.8052, 0.9056], ["Ta", 0.003, 0.8118, 0.9595], ["Ta", 0.447, 0.9374, 0.4912], ["O", 0.2263, 0.5585, 0.08], ["O", 0.9893, 0.1269, 0.1502], ["O", 0.6659, 0.4265, 0.3413], ["Ta", 0.3303, 0.6671, 0.0164], ["Y", 0.5636, 0.577, 0.2416], ["O", 0.8187, 0.4302, 0.5215], ["O", 0.9506, 0.3579, 0.6924], ["O", 0.8894, 0.0075, 0.7259], ["O", 0.0678, 0.8567, 0.117], ["Y", 0.8639, 0.4916, 0.0795], ["O", 0.7291, 0.1589, 0.4009], ["Y", 0.8338, 0.156, 0.0375], ["Ta", 0.3607, 0.4025, 0.5385], ["O", 0.4114, 0.3467, 0.9753], ["O", 0.4732, 0.5901, 0.0333], ["O", 0.9065, 0.7948, 0.8195], ["O", 0.5607, 0.9711, 0.0695], ["O", 0.5113, 0.8067, 0.5917], ["O", 0.383, 0.5053, 0.2468], ["O", 0.0519, 0.6302, 0.6712], ["Ta", 0.7523, 0.916, 0.8196], ["O", 0.8435, 0.7116, 0.4919], ["O", 0.8584, 0.4535, 0.8816], ["Y", 0.49, 0.1511, 0.0135], ["O", 0.1307, 0.457, 0.8465], ["O", 0.1755, 0.6766, 0.2896], ["O", 0.839, 0.9563, 0.9732], ["O", 0.5616, 0.7796, 0.2016], ["Ta", 0.2398, 0.7112, 0.4594], ["O", 0.3739, 0.7889, 0.3993], ["O", 0.1029, 0.9382, 0.665], ["O", 0.3495, 0.0482, 0.124], ["O", 0.4124, 0.302, 0.4197], ["Y", 0.9569, 0.8056, 0.6288], ["O", 0.7429, 0.0464, 0.1983], ["O", 0.5242, 0.0643, 0.5749], ["O", 0.1896, 0.3495, 0.3167], ["Ta", 0.1115, 0.0121, 0.4888], ["O", 0.1051, 0.8215, 0.4617], ["O", 0.4226, 0.1505, 0.8315], ["Ta", 0.6729, 0.752, 0.5403], ["O", 0.6391, 0.0455, 0.8098], ["O", 0.9816, 0.5499, 0.4047], ["Y", 0.2944, 0.3162, 0.8029], ["O", 0.665, 0.9102, 0.4324], ["O", 0.467, 0.5319, 0.5429], ["O", 0.9759, 0.2707, 0.3491], ["O", 0.1309, 0.2134, 0.826], ["O", 0.0473, 0.471, 0.188], ["O", 0.7939, 0.3001, 0.1747], ["Ta", 0.2176, 0.5105, 0.2576], ["O", 0.7521, 0.8537, 0.6561], ["O", 0.8175, 0.5958, 0.2429], ["O", 0.4544, 0.0019, 0.3296], ["O", 0.3217, 0.5001, 0.73], ["O", 0.6635, 0.4914, 0.089], ["Ta", 0.0374, 0.0731, 0.7587], ["Y", 0.9842, 0.7224, 0.2521], ["Y", 0.331, 0.1946, 0.2834], ["Y", 0.7289, 0.8476, 0.1008], ["O", 0.9406, 0.9905, 0.4473], ["Ta", 0.7903, 0.9955, 0.3557], ["O", 0.8435, 0.8554, 0.2682], ["O", 0.2953, 0.9788, 0.5317], ["Ta", 0.5469, 0.1642, 0.71], ["O", 0.9168, 0.1832, 0.8584], ["Ta", 0.675, 0.27, 0.2854], ["O", 0.1982, 0.2253, 0.1341], ["Ta", 0.5622, 0.4237, 0.9698], ["O", 0.1787, 0.0714, 0.3482], ["O", 0.2067, 0.3515, 0.5958], ["Ta", 0.183, 0.6058, 0.7666], ["O", 0.3329, 0.8107, 0.1065], ["O", 0.6482, 0.6504, 0.4052], ["O", 0.2465, 0.5361, 0.4435], ["O", 0.6721, 0.267, 0.6985], ["O", 0.1222, 0.7048, 0.9057], ["O", 0.2701, 0.6993, 0.626], ["Y", 0.1474, 0.0351, 0.0902], ["O", 0.4356, 0.2962, 0.6591], ["O", 0.0777, 0.9759, 0.9063], ["O", 0.672, 0.6253, 0.6505], ["Y", 0.7564, 0.4409, 0.7072], ["Y", 0.0291, 0.3696, 0.5077], ["Ta", 0.8129, 0.5547, 0.4107], ["O", 0.5308, 0.2303, 0.2044], ["O", 0.5817, 0.4873, 0.8192], ["O", 0.9002, 0.7083, 0.0551], ["O", 0.9745, 0.3257, 0.0345], ["Y", 0.4733, 0.6288, 0.707]]}, "structure_after_r2scan": {"lattice_angstrom": [[11.119, 0.234, -0.028], [0.234, 10.836, 0.166], [-0.028, 0.166, 11.27]], "sites_fractional": [["O", 0.3408, 0.6891, 0.8436], ["Ta", 0.4515, 0.9049, 0.1938], ["Ta", 0.999, 0.3513, 0.8519], ["Ta", 0.034, 0.2805, 0.2068], ["O", 0.6563, 0.2786, 0.9794], ["O", 0.0617, 0.1503, 0.5826], ["O", 0.6715, 0.7881, 0.911], ["Ta", 0.0013, 0.8202, 0.9626], ["Ta", 0.447, 0.9496, 0.4896], ["O", 0.2139, 0.5724, 0.0915], ["O", 0.9937, 0.1163, 0.1466], ["O", 0.6878, 0.427, 0.3303], ["Ta", 0.31, 0.6792, 0.0111], ["Y", 0.5412, 0.5533, 0.2571], ["O", 0.8176, 0.4331, 0.5199], ["O", 0.9565, 0.3725, 0.6911], ["O", 0.8876, 0.006, 0.7297], ["O", 0.0712, 0.8568, 0.1145], ["Y", 0.8621, 0.4946, 0.0742], ["O", 0.7188, 0.1606, 0.4143], ["Y", 0.8429, 0.1574, 0.0278], ["Ta", 0.3552, 0.3954, 0.542], ["O", 0.4176, 0.3384, 0.9802], ["O", 0.4484, 0.5836, 0.0398], ["O", 0.9107, 0.7881, 0.8195], ["O", 0.578, 0.9578, 0.1009], ["O", 0.5058, 0.8041, 0.5797], ["O", 0.3639, 0.4543, 0.2425], ["O", 0.0566, 0.6425, 0.6696], ["Ta", 0.7559, 0.9031, 0.8269], ["O", 0.8418, 0.716, 0.4864], ["O", 0.8588, 0.4626, 0.8787], ["Y", 0.5153, 0.1405, 0.0136], ["O", 0.138, 0.4626, 0.848], ["O", 0.1745, 0.68, 0.2897], ["O", 0.8432, 0.9413, 0.9801], ["O", 0.5463, 0.7535, 0.2052], ["Ta", 0.2464, 0.7146, 0.4506], ["O", 0.3729, 0.8022, 0.3816], ["O", 0.1029, 0.939, 0.6628], ["O", 0.3638, 0.0584, 0.1223], ["O", 0.4023, 0.2804, 0.4348], ["Y", 0.9518, 0.8171, 0.6257], ["O", 0.7514, 0.0937, 0.2086], ["O", 0.5275, 0.0584, 0.587], ["O", 0.1665, 0.3418, 0.3295], ["Ta", 0.1127, 0.0163, 0.4838], ["O", 0.1086, 0.8268, 0.458], ["O", 0.4297, 0.1424, 0.8411], ["Ta", 0.6743, 0.7524, 0.5377], ["O", 0.6457, 0.0456, 0.837], ["O", 0.9801, 0.5485, 0.3922], ["Y", 0.2996, 0.312, 0.8124], ["O", 0.6605, 0.9129, 0.4288], ["O", 0.4641, 0.5256, 0.5317], ["O", 0.9595, 0.2543, 0.3541], ["O", 0.1348, 0.2112, 0.8206], ["O", 0.0376, 0.4682, 0.185], ["O", 0.8258, 0.3118, 0.169], ["Ta", 0.201, 0.5031, 0.2595], ["O", 0.7416, 0.854, 0.6617], ["O", 0.8102, 0.6181, 0.234], ["O", 0.4547, 0.0158, 0.3299], ["O", 0.3234, 0.4959, 0.7233], ["O", 0.6567, 0.5085, 0.0916], ["Ta", 0.0349, 0.077, 0.7538], ["Y", 0.9815, 0.7298, 0.2512], ["Y", 0.3413, 0.2192, 0.2682], ["Y", 0.7199, 0.7934, 0.1041], ["O", 0.9335, 0.9853, 0.4513], ["Ta", 0.7882, 0.0008, 0.3584], ["O", 0.832, 0.871, 0.2524], ["O", 0.2924, 0.9873, 0.5321], ["Ta", 0.5521, 0.1589, 0.7182], ["O", 0.9173, 0.1914, 0.8483], ["Ta", 0.6979, 0.2605, 0.2755], ["O", 0.19, 0.2308, 0.1381], ["Ta", 0.5587, 0.4305, 0.9769], ["O", 0.175, 0.071, 0.3427], ["O", 0.2027, 0.352, 0.599], ["Ta", 0.1892, 0.6127, 0.7629], ["O", 0.33, 0.8266, 0.0964], ["O", 0.6431, 0.6473, 0.4078], ["O", 0.2485, 0.5333, 0.4374], ["O", 0.6763, 0.2601, 0.7025], ["O", 0.1347, 0.7127, 0.9067], ["O", 0.2751, 0.7016, 0.6158], ["Y", 0.1622, 0.036, 0.0871], ["O", 0.4378, 0.2921, 0.6683], ["O", 0.0781, 0.9798, 0.9048], ["O", 0.6702, 0.6221, 0.6501], ["Y", 0.758, 0.4373, 0.7071], ["Y", 0.0259, 0.3595, 0.5059], ["Ta", 0.8093, 0.5549, 0.4007], ["O", 0.5452, 0.2511, 0.2049], ["O", 0.5786, 0.4885, 0.8245], ["O", 0.9101, 0.7028, 0.0545], ["O", 0.9868, 0.3234, 0.0244], ["Y", 0.4712, 0.6253, 0.6965]]}, "run_times": ["r²SCAN and HSE06 on the channel in our DFT code, 2 runs (3 to 12 atoms): 17 to 235 s each on 16 vCPUs (AMD EPYC, Intel Xeon).", "melt, quench and vibrations of the glass with PET-MAD, 6 runs (99 atoms): 1,060 to 2,200 s each on 4 vCPUs (AMD EPYC, Intel Xeon).", "r²SCAN relaxation of the glass in our DFT code, 6 runs (99 atoms): 220 to 513 s each on 16 vCPUs (AMD EPYC, Intel Xeon).", "levels of the glass in our DFT code, once with HSE06 and twice with dielectric-dependent PBE0, 6 runs (99 atoms): 176 to 459 s each on 16 vCPUs (AMD EPYC, Intel Xeon).", "melt and quench of the film with PET-MAD, 16 runs (142 atoms): 1,502 to 2,616 s each on 4 vCPUs (AMD EPYC, Intel Xeon).", "relaxation of the sheet on the film with PET-MAD and D3, 16 runs (178 atoms): 366 to 840 s each on 4 vCPUs (AMD EPYC, Intel Xeon).", "r²SCAN+rVV10 relaxation of the stack in our DFT code, 16 runs (178 atoms): 103 to 316 s each on 16 vCPUs (AMD EPYC, Intel Xeon)."]}